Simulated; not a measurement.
{"formula": "BaSr4Cu2N4", "space_group": "P4/ncc", "property": "band gap under pressure", "method": {"name": "r²SCAN, from cells of slightly less and more volume with the shape and atoms relaxed, at 0 K", "program": "dft", "known_error": "In our tests of r²SCAN on nine mostly stiff crystals without moments, the gap's dE/d ln V was on average 1.0 eV from the measured one and its dE/dP 7 meV per GPa, though a soft crystal's error per GPa can be many times that."}, "caution": "Some of these results are doubtful; see the notes after them.", "values": {"gap_slope_with_pressure_meV_per_GPa": -4.4, "gap_slope_with_log_volume_eV": 0.25, "least_direct_gap_slope_with_log_volume_eV": 0.52, "hydrostatic_bulk_modulus_GPa": 55.9}, "structure": {"origin_choice": 2, "cell": {"a": 8.734, "c": 12.632}, "sites": [["Ba", "4c", 0.25, 0.25, 0.1549], ["Sr", "16g", 0.0798, 0.6318, 0.0931], ["Cu", "8f", 0.0939, 0.9061, 0.25], ["N", "16g", 0.059, 0.6342, 0.8916]], "relaxed_in": "r²SCAN", "starting_structure": "a guess, made by putting other elements into another crystal's structure, and relaxing or resizing it with learned potentials"}, "ground_state": {"method": "r²SCAN", "program": "dft", "energy_above_hull_meV_per_atom": 7, "band_gap_eV": 0.07, "magnetic_order": "none"}, "notes_on_the_results": {"notes": ["With 1% less and more volume (steps of 0.01 in ln V), and the shape and atoms relaxed, the pressure changes by +0.57 and −0.55 GPa, which is a bulk modulus of 55.9 GPa. Each 1% of volume changes a by 0.36% and c by 0.27%.", "The r²SCAN gap changes by −2 meV when squeezed and by +3 meV when stretched, so dE/d ln V is 0.25 eV and dE/dP is −4.4 meV per GPa.", "The least direct gap changes by −5 meV when squeezed and by +5 meV when stretched, so its dE/d ln V is 0.52 eV and its dE/dP is −9.3 meV per GPa.", "A slope of under 1 eV in the volume is within the method's error, so even its sign is unsure.", "The remaining notes are on the crystal's structure and ground state.", "In r²SCAN, a gap as narrow as this crystal's is often half the real one, or less."]}, "run_times": {"this_property": ["r²SCAN relaxation in a fixed cell, 5 runs (44 atoms, 96 k-points): from 32 s to 1.7 min (both of those: 2 steps) on 16 vCPUs, summing to 5.2 min.", "r²SCAN single point with band energies, 3 runs (44 atoms, 64 k-points, bands at 47 k-points): 29 to 39 s each on 16 vCPUs (AMD EPYC), summing to 1.7 min.", "Together these used 1.8 vCPU-hours."]}}